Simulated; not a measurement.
{"formula": "ZnSiP", "space_group": "C2/m", "property": "spin–orbit splittings at the band edges", "method": {"name": "r²SCAN with spin–orbit coupling", "program": "dft", "known_error": "In our tests on 11 semiconductors with no atom heavier than tellurium, r²SCAN's split-off energies were typically 5% under the measured ones (in Carrier and Wei, arXiv:cond-mat/0403409), while its gaps are usually too narrow, and its spin splittings have had only one test against measurement (Sakano et al., arXiv:1205.3005)."}, "notes": ["The bands, and so the gap, were made self-consistent with spin–orbit coupling, with no atom moved.", "The crystal has an inversion, which with time reversal keeps every level twofold, so no band's spins are split.", "Coordinates of k are in the reciprocal axes of the conventional cell."], "caution": "The crystal's structure or ground state is in some doubt; see the notes after the results.", "structure": {"cell": {"a": 6.854, "b": 3.959, "c": 8.396, "beta": 92.2}, "sites": [["Zn", "4i", 0.2197, 0, 0.3717], ["Si", "4i", 0.1636, 0, 0.9537], ["P", "4i", 0.1156, 0, 0.6831]], "relaxed_in": "r²SCAN", "starting_structure": "a calculated one from the Alexandria database"}, "values": {"r²SCAN_gap_without_the_coupling_eV": 0.19, "r²SCAN_gap_with_the_coupling_eV": 0.19, "valence_top_at": "zone-boundary point k = (0, 0, 0.5)", "conduction_bottom_at": "near k = (0.88, 0, 0.08)", "valence_spin_splitting_meV": 0, "valence_spin_splitting_coefficient_α_eV_Å": 0, "conduction_spin_splitting_meV": 0, "conduction_spin_splitting_coefficient_α_eV_Å": 0}, "ground_state": {"method": "r²SCAN", "program": "dft", "energy_above_hull_meV_per_atom": 91, "magnetic_order": "none"}, "notes_on_the_results": {"notes": ["Without the coupling, neither edge is a threefold level that lies clear of the other bands, so no split-off energy is given.", "The remaining notes are on the crystal's structure and ground state.", "In r²SCAN, a gap as narrow as this crystal's is often half the real one, or less."]}, "run_times": {"this_property": ["r²SCAN+SOC single point with band energies (6 atoms, 128 k-points, with a search for the band edges over many further k-points): 5 s on 16 vCPUs (AMD EPYC)."]}}